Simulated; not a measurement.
{"formula": "Tl2YGaCl6", "space_group": "R-3", "property": "orbital make-up of the electronic states", "method": {"name": "r²SCAN+rVV10, with Löwdin's projections of the states", "program": "our DFT code", "known_error": "In our tests on 61 crystals, our DFT code and VASP agreed within 0.05 eV on a centre and 1 point on a share nine times in ten, but another choice of orbitals often changes a share by 10 to 60% of itself, and typically moves a centre by 0.1 eV, or by 0.3 for an early metal's d and 0.7 for a metal's p."}, "notes": ["Our DFT code projects the states on free atoms' orbitals, made orthogonal by Löwdin's method, and our own script averages over energy, so counts and shares are approximate.", "A shell's centre is the mean energy of the middle 80% of its filled states, over all its element's atoms, and its marks are the means around their 10% and 90% points. Its count includes its share of the bonds, so a formally empty shell has one too.", "Energies are from the valence-band top, and states are counted down to −17 eV. A shell may have gaps between its marks, so its centre is a mean and needn't be a level. Weight in a distant band can pull a mark far out, and the centre too.", "The shares of the highest filled and the lowest empty state are means over any states that are degenerate with them. Those within 0.3 eV can differ, since a flatter band nearby can outweigh that state.", "The rest of the states lies in shells that aren't named, such as most elements' outer s, or in no orbital, as between the atoms. Most metals' empty p shells aren't projected on, so their neighbours' counts and shares take in part of that weight.", "The d shell of Y is wide enough to take in part of the neighbours' states, so its weight in the filled states can be too high.", "These states are calculated without spin–orbit coupling, which would split Tl 6p.", "The remaining notes are on the crystal's structure and ground state.", "The gap of a halide in r²SCAN+rVV10 is typically 25 to 35% too narrow, by our tests.", "With spin–orbit coupling a gap in r²SCAN+rVV10 is usually too narrow, so it needn't be nearer the real one than the gap without."], "caution": "The crystal's structure or ground state is in some doubt; see the notes after the results.", "structure": {"cell": {"a": 7.837, "c": 16.806}, "sites": [["Tl", "6c", 0, 0, 0.2478], ["Y", "3a", 0, 0, 0], ["Ga", "3b", 0, 0, 0.5], ["Cl", "18f", 0.0375, 0.4215, 0.7565]], "relaxed_in": "r²SCAN+rVV10", "starting_structure": "a calculated one from the Alexandria database"}, "values": {"filled_shells": {"Tl 6s": {"electrons_per_atom": 2.0, "centre_eV": -3.61, "lower_mark_eV": -4.8, "upper_mark_eV": -1.2}, "Tl 6p": {"electrons_per_atom": 0.6, "centre_eV": null, "lower_mark_eV": null, "upper_mark_eV": -1.9}, "Y 4d": {"electrons_per_atom": 1.6, "centre_eV": null, "lower_mark_eV": null, "upper_mark_eV": -1.7}, "Ga 4s": {"electrons_per_atom": 1.9, "centre_eV": -2.37, "lower_mark_eV": -4.9, "upper_mark_eV": -0.1}, "Ga 4p": {"electrons_per_atom": 0.8, "centre_eV": null, "lower_mark_eV": null, "upper_mark_eV": -2.2}, "Cl 3p": {"electrons_per_atom": 5.4, "centre_eV": -2.38, "lower_mark_eV": -3.8, "upper_mark_eV": -1.4}}, "shares_within_0.3_eV_of_the_valence_band_top_percent": {"Cl 3p": 47, "Ga 4s": 46, "Y 4d": 3, "Tl 6s": 1, "Tl 6p": 1, "the rest": 3}, "shares_within_0.3_eV_of_the_conduction_band_bottom_percent": {"Tl 6p": 45, "Ga 4p": 26, "Y 4d": 14, "Cl 3p": 6, "Tl 6s": 2, "the rest": 7}, "shares_of_the_highest_filled_state_percent": {"Cl 3p": 50, "Ga 4s": 45, "Tl 6s": 1, "the rest": 2}, "shares_of_the_lowest_empty_state_percent": {"Tl 6p": 46, "Ga 4p": 25, "Y 4d": 14, "Cl 3p": 5, "Tl 6s": 2, "the rest": 7}}, "ground_state": {"method": "r²SCAN+rVV10", "program": "our DFT code", "energy_above_hull_meV_per_atom": 90, "magnetic_order": "none"}, "notes_on_the_results": {"notes": ["Part of Tl 6p lies far down, among the s bands, which pull its lower mark down to −14.6 eV, and can pull its centre too, which comes out at −4.79 eV, so neither is given as a value.", "Part of Y 4d lies far down, among the s bands, which pull its lower mark down to −14.6 eV, and can pull its centre too, which comes out at −4.47 eV, so neither is given as a value.", "Part of Ga 4p lies far down, among the s bands, which pull its lower mark down to −14.6 eV, and can pull its centre too, which comes out at −5.28 eV, so neither is given as a value.", "The remaining notes are on the crystal's structure and ground state.", "The crystal's relaxation moved far from the starting structure.", "The crystal's relaxation began in space group R3 with 10 atoms in the primitive cell, and ended within 0.03 Å of the higher symmetry of space group R-3."]}, "run_times": {"this_property": ["Our DFT code, r²SCAN+rVV10 single point with density of states (10 atoms, 4×4×4 k-mesh, 9×9×9 k-mesh for the density of states): 21 s on 16 vCPUs (AMD EPYC)."]}}